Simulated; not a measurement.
{"formula": "RbCa2Cl5", "space_group": "Immm", "property": "spin–orbit splittings at the band edges", "method": {"name": "r²SCAN with spin–orbit coupling", "program": "dft", "known_error": "In our tests on 11 semiconductors with no atom heavier than tellurium, r²SCAN's split-off energies were typically 5% under the measured ones (in Carrier and Wei, arXiv:cond-mat/0403409), while its gaps are usually too narrow, and its spin splittings have had only one test against measurement (Sakano et al., arXiv:1205.3005)."}, "notes": ["The bands, and so the gap, were made self-consistent with spin–orbit coupling, with no atom moved.", "The crystal has an inversion, which with time reversal keeps every level twofold, so no band's spins are split.", "Coordinates of k are in the reciprocal axes of the conventional cell.", "The remaining notes are on the crystal's structure and ground state.", "The gap of a halide in r²SCAN+rVV10 is typically 25 to 35% too narrow, by our tests."], "values": {"r²SCAN_gap_without_the_coupling_eV": 5.29, "r²SCAN_gap_with_the_coupling_eV": 5.28, "valence_top_at": "Γ", "conduction_bottom_at": "near k = (0, 0, 0.99)", "valence_spin_splitting_meV": 0, "valence_spin_splitting_coefficient_α_eV_Å": 0, "conduction_spin_splitting_meV": 0, "conduction_spin_splitting_coefficient_α_eV_Å": 0}, "structure": {"cell": {"a": 4.18, "b": 6.97, "c": 14.549}, "sites": [["Rb", "2a", 0, 0, 0], ["Ca", "4j", 0.5, 0, 0.3156], ["Cl", "2d", 0.5, 0, 0.5], ["Cl", "8l", 0, 0.2612, 0.3436]], "relaxed_in": "r²SCAN+rVV10", "starting_structure": "a calculated one from the Alexandria database"}, "ground_state": {"method": "r²SCAN+rVV10", "program": "dft", "energy_above_hull_meV_per_atom": 20, "magnetic_order": "none"}, "notes_on_the_results": {"notes": ["Without the coupling, neither edge is a threefold level that lies clear of the other bands, so no split-off energy is given."]}, "run_times": {"this_property": ["r²SCAN single point, 2 runs (8 atoms): 5 s (48 k-points) and 10 s (192 k-points) on 4 vCPUs (Intel Xeon).", "r²SCAN single point with band energies, 2 runs (8 atoms, 48 k-points): 12 s (bands at 16 k-points) and 16 s (bands at 63 k-points) on 4 vCPUs (Intel Xeon).", "r²SCAN+SOC single point with band energies (8 atoms, 48 k-points, with a search for the band edges over many further k-points): 35 s on 16 vCPUs (Intel Xeon).", "Together these used 12 vCPU-minutes."]}}